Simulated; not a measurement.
{"formula": "Hf6FeSb2", "space_group": "P-62m", "property": "magnetic moments under pressure", "method": {"name": "r²SCAN, from cells of slightly less and more volume with the shape and atoms relaxed, at 0 K", "program": "dft", "known_error": "In our tests of r²SCAN on three strongly magnetic metals, the net moment's fall with pressure was within 12% of the measured one in two of them, but three times too small in YFe₂, and in 29 crystals whose d ln m/d ln V was 1 or more, another meta-GGA found no magnetic order in half, and typically differed by a factor of two in the rest."}, "notes": ["The values leave out spin–orbit coupling.", "The remaining notes are on the crystal's structure and ground state.", "r²SCAN can give a metal moments that are too large, or that the real one lacks, and can choose the wrong order."], "caution": "Some of these results are doubtful; see the notes after them.", "values": {"log_moment_slope_with_log_volume": 2.6, "hydrostatic_bulk_modulus_GPa": 126}, "structure": {"cell": {"a": 7.702, "c": 3.605}, "sites": [["Hf", "3f", 0.3971, 0, 0], ["Hf", "3g", 0.7598, 0, 0.5], ["Fe", "1a", 0, 0, 0], ["Sb", "2d", "1/3", "2/3", 0.5]], "relaxed_in": "r²SCAN", "starting_structure": "a calculated one from the Materials Project"}, "ground_state": {"method": "r²SCAN", "program": "dft", "energy_above_hull_meV_per_atom": 0, "magnetic_order": "antiferromagnetic"}, "notes_on_the_results": {"notes": ["With 2% less and more volume (steps of 0.02 in ln V), and the shape and atoms relaxed, in the same magnetic order, the pressure changes by +2.63 and −2.42 GPa, which is a bulk modulus of 126 GPa. Each 1% of volume changes a by 0.28% and c by 0.44%.", "The integral of the spin density's size, which is 0.27 μB per atom, changes by −5.21% when squeezed and by +5.20% when stretched, so d ln m/d ln V is 2.60.", "Its elastic constants didn't settle whether the structure is mechanically stable, and these results are for it with its symmetry kept.", "The remaining notes are on the crystal's structure and ground state.", "In its magnetic order, a distortion shifts atoms by up to 0.07 Å, which is averaged out in the structure that is given."]}, "run_times": {"this_property": ["r²SCAN relaxation in a fixed cell, 8 runs (36 atoms, 160 k-points, spin-polarised): from 34 min (3 steps) to 1.7 h (5 steps) on 16 vCPUs, summing to 8.0 h."]}}